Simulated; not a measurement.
{"series": "cyclo[CH(SiH3)CHCHCHCH]*, on the clean faces of conductors", "what_changes": "the face", "about": "These values are gathered from the members' own records, and the series may have further members that aren't given here. A pair of members is compared in the methods that have both. The methods disagree on it if two put it in opposite orders, each by more than any stated margin, and it's otherwise too close to tell if one is within that margin. Signs are counted likewise. A percentage is null where the mean size is within the margin. Agreement between methods doesn't show that they're right.", "quantities": [{"quantity": "the energy of cyclo[CH(SiH3)CHCHCHCH](g) → cyclo[CH(SiH3)CHCHCHCH]*, in eV", "methods_and_checks": ["Plane-wave PAW DFT. rev-vdW-DF2 made the structures and vibrations, from starts that learned potentials proposed, and r²SCAN+rVV10, optB88-vdW and RPBE are single points on those structures. optB88-vdW is close kin to rev-vdW-DF2, so their agreement shows little, and RPBE has no dispersion, so it binds large fragments too weakly. A star marks what is adsorbed. Each fragment is alone in its cell on a clean face, where a film that grows is crowded and rough. Energies are electronic, with no zero-point energy unless they say so. Against 9 binding energies of H, O and small molecules on Ru, Rh and Ir, derived from measurements, the mean absolute error was 0.33 eV (29% of the mean size) in rev-vdW-DF2, 0.49 (43%) in r²SCAN+rVV10, 0.33 (29%) in optB88-vdW and 0.29 (25%) in RPBE. In rev-vdW-DF2, all of them were too strong. RPBE's error is mostly that of NH₃ and two alkanes, which it binds too weakly or not at all. In rev-vdW-DF2, 7 differences between them of over 0.2 eV (0.61 on average) were 25% off, and 100% had the right sign. So rev-vdW-DF2 missed our pass mark (0.2 eV and 25%, with differences under 50% off and 85% right in sign). Trends between faces are barely tested. No measured case had a halogen, a precursor or a large ligand, or was on Mo or a compound."], "members": [{"member": "C49-TiSi₂(021)", "rev-vdW-DF2": -1.74, "r²SCAN+rVV10": -1.98, "optB88-vdW": -1.5, "RPBE": -0.12}, {"member": "C54-TiSi₂(111)", "note": "In DFT 1 of its 5 starts didn't stay whole, and the lowest of those became cyclo[CH(SiH2)CHCHCHCH]* + H*, so this minimum may be a high and short-lived one, whose energy is no guide to how strongly the face binds it.", "rev-vdW-DF2": -0.65, "r²SCAN+rVV10": -0.67, "optB88-vdW": -0.65, "RPBE": 0.35}, {"member": "C54-TiSi₂(131)", "rev-vdW-DF2": -2.38, "r²SCAN+rVV10": -2.48, "optB88-vdW": -2.19, "RPBE": -0.66}, {"member": "CoSi(100)", "note": "In DFT 1 of its 5 starts didn't stay whole, and the lowest of those became cyclo[CH(SiH2)CHCHCHCH]* + H*, so this minimum may be a high and short-lived one, whose energy is no guide to how strongly the face binds it.", "rev-vdW-DF2": -2.11, "r²SCAN+rVV10": -2.42, "optB88-vdW": -2.0, "RPBE": -0.73}, {"member": "CoSi₂(110)", "rev-vdW-DF2": -1.42, "r²SCAN+rVV10": -1.7, "optB88-vdW": -1.37, "RPBE": -0.17}, {"member": "CoSi₂(111)", "rev-vdW-DF2": -0.79, "r²SCAN+rVV10": -0.96, "optB88-vdW": -0.81, "RPBE": 0.42}, {"member": "CsCl-type RuSi(110)", "rev-vdW-DF2": -2.48, "r²SCAN+rVV10": -2.7, "optB88-vdW": -2.14, "RPBE": -0.74}, {"member": "HfSi(210)", "rev-vdW-DF2": -1.94, "r²SCAN+rVV10": -2.07, "optB88-vdW": -1.88, "RPBE": -0.6}, {"member": "IrSi(011)", "note": "In DFT 1 of its 5 starts didn't stay whole, and the lowest of those became cyclo[CH(SiH2)CHCHCHCH]* + H*, so this minimum may be a high and short-lived one, whose energy is no guide to how strongly the face binds it.", "rev-vdW-DF2": -1.7, "r²SCAN+rVV10": -2.06, "optB88-vdW": -1.57, "RPBE": -0.45}, {"member": "MnP-type RhSi(011)", "note": "It has a pose 0.12 eV lower in rev-vdW-DF2 that counts as broken, though its Si–H distance is only 1.97 Å, so its energy depends on where a bond is taken to end. In DFT 1 of its 5 starts didn't stay whole, and the lowest of those became cyclo[CH(SiH2)CHCHCHCH]* + H*, so this minimum may be a high and short-lived one, whose energy is no guide to how strongly the face binds it.", "rev-vdW-DF2": -1.83, "r²SCAN+rVV10": -2.1, "optB88-vdW": -1.66, "RPBE": -0.18}, {"member": "Mo₃Si(110)", "rev-vdW-DF2": -2.02, "r²SCAN+rVV10": -2.16, "optB88-vdW": -1.85, "RPBE": -0.65}, {"member": "Mo₅Si₃(110)", "note": "In DFT 3 of its 5 starts didn't stay whole, and the lowest of those became cyclo[CH(SiH2)CHCHCHCH]* + H*, so this minimum may be a high and short-lived one, whose energy is no guide to how strongly the face binds it.", "rev-vdW-DF2": -1.77, "r²SCAN+rVV10": -1.96, "optB88-vdW": -1.64, "RPBE": -0.39}, {"member": "NiSi(010)", "rev-vdW-DF2": -2.68, "r²SCAN+rVV10": -3.19, "optB88-vdW": -2.46, "RPBE": -1.03}, {"member": "NiSi(111)", "rev-vdW-DF2": -1.81, "r²SCAN+rVV10": -2.1, "optB88-vdW": -1.74, "RPBE": -0.54}, {"member": "NiSi₂(111)", "rev-vdW-DF2": -1.33, "r²SCAN+rVV10": -1.48, "optB88-vdW": -1.37, "RPBE": -0.21}, {"member": "PtSi(011)", "rev-vdW-DF2": -2.02, "r²SCAN+rVV10": -2.38, "optB88-vdW": -2.03, "RPBE": -0.94}, {"member": "ScSi(010)", "rev-vdW-DF2": -2.17, "r²SCAN+rVV10": -2.29, "optB88-vdW": -2.24, "RPBE": -0.88}, {"member": "TaSi₂(10-12)", "note": "In DFT 2 of its 5 starts didn't stay whole, and the lowest of those became cyclo[CH(SiH2)CHCHCHCH]* + H*, so this minimum may be a high and short-lived one, whose energy is no guide to how strongly the face binds it.", "rev-vdW-DF2": -1.15, "r²SCAN+rVV10": -1.33, "optB88-vdW": -1.11, "RPBE": 0.08}, {"member": "TiSi(210)", "rev-vdW-DF2": -1.71, "r²SCAN+rVV10": -1.77, "optB88-vdW": -1.63, "RPBE": -0.34}, {"member": "Ti₅Si₃(0001)", "note": "It has no spin in r²SCAN+rVV10, which would make the slab a stronger magnet. Its energy includes rev-vdW-DF2's change with spin less the clean slab's, of -0.01 eV. It had the program's warning on its electronic state: unconfirmed state. In DFT 1 of its 5 starts didn't stay whole, and the lowest of those became (Cp)* + SiH3*, so this minimum may be a high and short-lived one, whose energy is no guide to how strongly the face binds it.", "rev-vdW-DF2": -2.68, "r²SCAN+rVV10": -2.84, "optB88-vdW": -2.58, "RPBE": -1.64}, {"member": "ZrSi₂(021)", "r²SCAN+rVV10": -1.54, "optB88-vdW": -1.34, "RPBE": -0.01}, {"member": "hexagonal MoSi₂(10-11)", "rev-vdW-DF2": -1.19, "r²SCAN+rVV10": -1.36, "optB88-vdW": -1.21, "RPBE": -0.21}, {"member": "tetragonal MoSi₂(110)", "note": "In DFT 2 of its 3 starts didn't stay whole, and the lowest of those became cyclo[CH(SiH2)CHCHCHCH]* + H*, so this minimum may be a high and short-lived one, whose energy is no guide to how strongly the face binds it.", "rev-vdW-DF2": -2.46, "r²SCAN+rVV10": -2.6, "optB88-vdW": -2.24, "RPBE": -0.74}, {"member": "tetragonal MoSi₂(112)", "rev-vdW-DF2": -1.7, "r²SCAN+rVV10": -1.8, "optB88-vdW": -1.74, "RPBE": -0.61}, {"member": "δ-Ni₂Si(100)", "rev-vdW-DF2": -3.08, "r²SCAN+rVV10": -3.48, "optB88-vdW": -2.86, "RPBE": -1.58}]}]}